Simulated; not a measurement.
{"formula": "YSc2Ru", "space_group": "P4/mmm", "property": "optical response and colour of a metal", "method": {"name": "r²SCAN", "program": "dft", "known_error": "In our tests on 21 metals, its reflectance near 633 nm missed the measured one by 4 percentage points in the median, but by 19 to 28 in copper, TiN and AuAl₂, and in an earlier test by 38 in VN."}, "notes": ["The spectrum is that of independent particles, without local fields or spin–orbit coupling. The free electrons' damping isn't calculated, but taken as 0.1 eV. The transitions between bands are smeared by 0.1 eV, and their lifetimes, which would smooth peaks and dips, are left out.", "A reflectance is a flat surface's at normal incidence, and the colour is that of its mirror reflection in daylight. They and ε are means over polarisations. The film is free-standing and has that mean ε, and the sunlight is AM1.5G. The sphere is far smaller than the wavelength, and a value for a range is a mean over photon energy.", "The lowest plasmon is taken as the first energy at which ε₁ rises through zero with an ε₂ under 2, or under 5 if that zero is sharp. The strongest peak of energy loss can lie far higher. Over 8 eV ε₁ often grazes zero, so the plasmon can be many eV wide, and another zero could have counted. Its energy hasn't been tested against measurement."], "values": {"unscreened_plasma_energy_of_free_electrons_eV": 3.29, "least_unscreened_plasma_energy_over_polarisations_eV": 3.0, "polarisation_of_plasmon_and_onset": "along c", "lowest_plasmon_eV": 13.11, "interband_onset_eV": null, "reflectance_percent": {"450 nm": 48, "550 nm": 50, "633 nm": 49, "650 nm": 50}, "permittivity_at_633_nm": {"ε1": 0.47, "ε2": 16}, "interband_ε2": {"0.5 eV": 44, "0.75 eV": 43, "1 eV": 34, "1.25 eV": 30, "1.5 eV": 22, "2 eV": 16, "3 eV": 9.9, "5 eV": 6.8}, "colour_CIELAB": {"L*": 76, "a*": 0, "b*": 2, "C*": 2}, "sunlight_absorbed_by_an_opaque_piece_percent": 45, "daylight_through_a_10_nm_film_percent": 30, "width_of_hyperbolic_range_eV": 0.0, "absorption_of_a_small_sphere_in_water_um2_per_um3": {"400 to 700 nm": 19, "700 to 1350 nm": 5.8}, "mean_interband_ε2_from_800_to_2500_nm": 35}, "structure": {"cell": {"a": 3.257, "c": 8.563}, "sites": [["Y", "1a", 0, 0, 0], ["Sc", "2h", 0.5, 0.5, 0.3234], ["Ru", "1b", 0, 0, 0.5]], "relaxed_in": "r²SCAN", "starting_structure": "a calculated one from the Alexandria database"}, "ground_state": {"method": "r²SCAN", "program": "dft", "energy_above_hull_meV_per_atom": 63, "magnetic_order": "none"}, "notes_on_the_results": {"notes": ["The free electrons' plasma energy is 3.29 eV (3.0 across c and 3.8 along c). The plasmon is given for light polarised along c, where the crystal conducts best. That polarisation's ε₁ first rises through zero at 2.94 eV, but with an ε₂ of 6.4 that is too damped to count as a plasmon. The lowest zero that is sharp, or has little loss, is the plasmon at 13.11 eV.", "Up to 8 eV, the mean ε₂ of the transitions between bands has a local peak of 16 at 4.2 eV. For light polarised along c, the ε₂ of the transitions between bands is already over 1 at 0.3 eV, the lowest energy that is looked at, so no onset is given. A clear window, in which it stays under 1 just above the plasmon, is looked for only where the plasmon lies under 5 eV.", "At 633 nm, by axis, ε is 1.4 + 17i across c and −1.4 + 14i along c.", "Between 0.5 and 5 eV, a small sphere of it in water absorbs with its most prominent peak at 3.00 eV, where its cross-section for each volume is 29 μm² per μm³ and ε is 0.53 + 6.2i for the polarisation that absorbs most. By 5 eV that cross-section has risen further, to 71. The sphere's plasmon needs ε₁ near −3.5 and a small ε₂.", "From 0.42 eV to 1.36 eV, ε₁ is negative for one polarisation and positive for another, and that is the widest of several such stretches. But to count as hyperbolic it has to be larger in size than ε₂ in both, and no such range is 0.05 eV wide. Within that stretch it comes nearest at 0.56 eV, where ε is 11 + 47i across c and −19 + 58i along c."]}, "run_times": {"this_property": ["r²SCAN single point with independent-particle optics (4 atoms, 845 k-points, 73 bands, k·p interpolation between the k-points): 49 s on 4 vCPUs (Intel Xeon)."]}}